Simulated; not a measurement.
{"formula": "Cs3In2H4", "space_group": "C2/c", "property": "plasma frequency and Fermi velocity", "method": {"name": "r²SCAN+rVV10", "program": "The DFT code and BoltzTraP2 26.3.1", "known_error": "In our tests on 28 metals, its plasma frequencies missed the measured ones by 13% in the median and were mostly too high, most of all in the magnets Fe and FeSn, at 1.7 and 2.6 times the measured."}, "notes": ["BoltzTraP2 interpolated the bands from 2341 irreducible k-points. The sums over the Fermi surface are at 300 K, without spin–orbit coupling. The plasma frequency is Drude's, unscreened. All electrons are taken to have one mean free path λ, which isn't calculated. Correlations that make electrons heavier are left out."], "values": {"plasma_frequency_eV": 1.71, "rms_fermi_velocity_1e5_m_per_s": 4.37, "resistivity_times_mean_free_path_1e-16_ohm_m2": 74.9, "lowest_plasma_frequency_eV": 0.23, "highest_plasma_frequency_eV": 2.56, "resistivity_times_mean_free_path_along_best_axis_1e-16_ohm_m2": 33.5, "resistivity_times_mean_free_path_along_worst_axis_1e-16_ohm_m2": null}, "structure": {"cell": {"a": 14.636, "b": 7.005, "c": 11.335, "beta": 110.68}, "sites": [["Cs", "4e", 0, 0.231, 0.25], ["Cs", "8f", 0.1454, 0.3084, 0.6554], ["In", "8f", 0.1507, 0.1921, 0.9908], ["H", "8f", 0.0753, 0.4057, 0.9124], ["H", "8f", 0.1562, 0.2627, 0.1521]], "relaxed_in": "r²SCAN+rVV10", "starting_structure": "a calculated one from the Alexandria database"}, "ground_state": {"method": "r²SCAN+rVV10", "program": "dft", "energy_above_hull_meV_per_atom": 72, "magnetic_order": "none"}, "notes_on_the_results": {"notes": ["The plasma frequency is 2.56 eV along a, 1.46 along b and 0.23 normal to the ab plane, with a root mean square of 1.71. On their own k-mesh, these sums have 0.18 states per eV and atom at the Fermi level.", "The resistivity times λ is 33.5 × 10⁻¹⁶ Ω m² along a, 102 along b and 3200 normal to the ab plane, with a harmonic mean of 74.9. A product of over 999 isn't given as a value, since it is only rough, and the k-mesh's noise can make it far too low."]}, "run_times": {"this_property": ["r²SCAN+rVV10 single point with band energies, 10 runs (18 atoms, 98 k-points): from 20 s (bands at 43 k-points) to 1.8 min (bands at 1,171 k-points) on 16 vCPUs (Intel Xeon), summing to 10 min.", "BoltzTraP2, band interpolation and Boltzmann transport, 5 runs (18 atoms, 2 bands): from 2 s (43 irreducible k-points) to 19 s (2,341 irreducible k-points) on 4 vCPUs (Intel Xeon), summing to 31 s.", "Together these used 2.8 vCPU-hours."]}}